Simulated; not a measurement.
{"formula": "La2Pd4Pt2Si", "space_group": "I4/mmm", "property": "electric field gradients and quadrupole couplings", "method": {"name": "r²SCAN", "program": "our DFT code", "known_error": "These runs use's own PAW data, which differ from the ground state's."}, "notes": ["The gradients are for atoms at rest. Vzz is the tensor's principal value of largest size. A coupling is the size of eQVzz/h, for the isotope's tabulated quadrupole moment Q (Stone, IAEA, INDC(NDS)-0833, 2021).", "Spin–orbit coupling is left out, which can move the gradients at and beside Pt. In our tests it moved some heavy elements' by next to nothing, and Bi's in Bi₂Se₃ by over half.", "We haven't compared a gradient at Pt with measurement, so the known error doesn't cover it."], "caution": "Some of these results are doubtful; see the notes after them.", "structure": {"cell": {"a": 6.218, "c": 8.792}, "sites": [["La", "4d", 0, 0.5, 0.25], ["Pd", "8h", 0.2736, 0.2736, 0], ["Pt", "4e", 0, 0, 0.2669], ["Si", "2a", 0, 0, 0]], "relaxed_in": "r²SCAN", "starting_structure": "a calculated one from the Alexandria database"}, "values": {"sites": {"La": {"Vzz_1e21_V_per_m2": 5.73, "asymmetry": 0.0, "isotope": "139La", "quadrupole_coupling_size_MHz": 28.6, "highest_NQR_line_MHz": 6.12}, "Pd": {"Vzz_1e21_V_per_m2": -8.21, "asymmetry": 0.35, "isotope": "105Pd", "quadrupole_coupling_size_MHz": 131, "highest_NQR_line_MHz": 38.4}, "Pt": {"Vzz_1e21_V_per_m2": -18.3, "asymmetry": 0.0, "Vzz_axis": "along c (towards a neighbouring Si)"}, "Si": {"Vzz_1e21_V_per_m2": -1.59, "asymmetry": 0.0}}}, "ground_state": {"method": "r²SCAN", "program": "our DFT code", "energy_above_hull_meV_per_atom": 35, "magnetic_order": "none"}, "notes_on_the_results": {"notes": ["By Löwdin's projections in our DFT code, Pt's d orbitals hold 9.06 electrons, and dxy + dx²−y² − (dxz + dyz)/2 − dz² is +0.12, with z along the axis of Vzz. These counts move charge from anions to cations, so they compare only between sites with like neighbours, and to about 0.03 electron. A positive imbalance makes Vzz more positive, but uneven p orbitals, which aren't counted, often outweigh it.", "The gradient at Pd and Pt is what is left of large parts that cancel. In our repeats of gradients over 0.3 × 10²¹ V/m² that passed our other checks, our DFT code's and VASP's sizes differed by over a quarter at 3 of 36 sites of Pd.", "At La, Pd and Si, a coarser mesh of k-points may change the gradient by up to a quarter, or by 0.04 × 10²¹ V/m² where it is small."]}, "run_times": {"this_property": ["Our DFT code, r²SCAN single point with electric field gradients (9 atoms, 13×13×13 k-mesh): 69 s on 4 vCPUs (Intel Xeon).", "Our DFT code, r²SCAN single point with electric field gradients on a coarser k-mesh as a check (9 atoms, 10×10×10 k-mesh): 72 s on 4 vCPUs (Intel Xeon).", "Our DFT code, r²SCAN single point (9 atoms, 8×8×8 k-mesh): 26 s on 4 vCPUs (AMD EPYC).", "Together these used 11 vCPU-minutes."]}}